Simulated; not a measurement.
{"formula": "NaSr2NpO6", "space_group": "P2_1/c", "property": "spin–orbit splittings at the band edges", "method": {"name": "r²SCAN with spin–orbit coupling", "program": "dft", "known_error": "In our tests on 11 semiconductors with no atom heavier than tellurium, r²SCAN's split-off energies were typically 5% under the measured ones (in Carrier and Wei, arXiv:cond-mat/0403409), while its gaps are usually too narrow, and its spin splittings have had only one test against measurement (Sakano et al., arXiv:1205.3005)."}, "notes": ["The bands, and so the gap, were made self-consistent with spin–orbit coupling, with no atom moved.", "The crystal has an inversion, which with time reversal keeps every level twofold, so no band's spins are split.", "Coordinates of k are in the reciprocal axes of the conventional cell.", "The remaining notes are on the crystal's structure and ground state.", "Where empty 5f levels set the gap, that in r²SCAN can be far narrower than a hybrid functional's, and we haven't tested it against measurement.", "With spin–orbit coupling a gap in r²SCAN is usually too narrow, so it needn't be nearer the real one than the gap without."], "structure": {"cell": {"a": 5.881, "b": 6.076, "c": 10.112, "beta": 124.62}, "sites": [["Na", "2a", 0, 0, 0], ["Sr", "4e", 0.2301, 0.0536, 0.7455], ["Np", "2d", 0.5, 0, 0.5], ["O", "4e", 0.1769, 0.1815, 0.4544], ["O", "4e", 0.2596, 0.7289, 0.4368], ["O", "4e", 0.3766, 0.0447, 0.2719]], "relaxed_in": "r²SCAN", "starting_structure": "a calculated one from the Alexandria database"}, "values": {"r²SCAN_gap_without_the_coupling_eV": 1.41, "r²SCAN_gap_with_the_coupling_eV": 1.14, "valence_top_at": "zone-boundary point k = (0.5, 0, 0)", "conduction_bottom_at": "zone-boundary point k = (0.5, 0.5, −0.5)", "valence_spin_splitting_meV": 0, "valence_spin_splitting_coefficient_α_eV_Å": 0, "conduction_spin_splitting_meV": 0, "conduction_spin_splitting_coefficient_α_eV_Å": 0}, "ground_state": {"method": "r²SCAN", "program": "dft", "energy_above_hull_meV_per_atom": 0, "magnetic_order": "none"}, "notes_on_the_results": {"notes": ["Without the coupling, neither edge is a threefold level that lies clear of the other bands, so no split-off energy is given."]}, "run_times": {"this_property": ["r²SCAN+SOC single point with band energies (20 atoms, 36 k-points, with a search for the band edges over many further k-points): 10 min on 16 vCPUs (Intel Xeon)."]}}